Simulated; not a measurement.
{"fragment": "Co(acac)2", "formula": "CoC10H14O4", "abbreviations": {"acac": "acetylacetonate, C5H7O2"}, "face": "CoSi₂(110)", "about": "Part of a network of reactions for the thermal atomic layer deposition of CoSi2 on itself. The slab was cut from the crystal at rev-vdW-DF2's lattice (a = 5.349 Å), and is 7.6 Å thick, with its lowest 60% of atoms held and Co and Si outermost. In rev-vdW-DF2 its surface energy is 16% above that of the lowest face that was tried, (111), at chemical potentials midway between those of the film's equilibria with its two neighbouring solids. In rev-vdW-DF2's tests of this slab with Cl, CO and an adatom, a finer k-mesh than the energies' moved an energy of adsorption by up to 0.03 eV (1.8%), a wider cell (where the site was the same) by 0.02 eV (1.3%), and more held layers by 0.03 eV (1.8%), where the percentages are of those energies' mean size.", "method": "Plane-wave PAW DFT. rev-vdW-DF2 made the structures and vibrations, from starts that learned potentials proposed, and r²SCAN+rVV10, optB88-vdW and RPBE are single points on those structures. optB88-vdW is close kin to rev-vdW-DF2, so their agreement shows little, and RPBE has no dispersion, so it binds large fragments too weakly. A star marks what is adsorbed. Each fragment is alone in its cell on a clean face, where a film that grows is crowded and rough. Energies are electronic, with no zero-point energy unless they say so. The slab is Co40Si80, with its lowest 72 atoms held, in a cell of 1.62 nm² by 25 Å, with a dipole correction. Its k-mesh is 2×2 shifted for structures and 2×2 shifted for energies, which are extrapolated from a Gaussian smearing of 0.2 eV. Each energy had a search for lower electronic states. rev-vdW-DF2's also tested for a magnet, and the other methods have spin only where it found one. Free molecules and solids were relaxed in rev-vdW-DF2 too, in cells and meshes of their own, and each method has one cutoff for them and the slab. Atoms count as bonded within 1.22 times the sum of their covalent radii plus 0.1 Å, and hollows of different stacking aren't told apart. Wavenumbers are with the slab held still, so by the reduced mass the stretch of a bond to one of its atoms is too low, by up to about half where that atom is much the lighter.", "search": "The learned potential PET-MAD relaxed 112 starts, which were made by bringing the free molecule down onto the face, and as that could put its centre on the slab, 72 more that were docked. It then tried 96 changes to the lowest. Another learned potential relaxed 144 more starts. DFT relaxed 4 of the proposed structures.", "known_errors": ["Against 9 binding energies of H, O and small molecules on Ru, Rh and Ir, derived from measurements, the mean absolute error was 0.33 eV (29% of the mean size) in rev-vdW-DF2, 0.49 (43%) in r²SCAN+rVV10, 0.33 (29%) in optB88-vdW and 0.29 (25%) in RPBE. In rev-vdW-DF2, all of them were too strong. RPBE's error is mostly that of NH₃ and two alkanes, which it binds too weakly or not at all. In rev-vdW-DF2, 7 differences between them of over 0.2 eV (0.61 on average) were 25% off, and 100% had the right sign. So rev-vdW-DF2 missed our pass mark (0.2 eV and 25%, with differences under 50% off and 85% right in sign). Trends between faces are barely tested. No measured case had a halogen, a precursor or a large ligand, or was on Mo or a compound.", "In all 26 whole reactions that were checked against tabulated enthalpies (of metal halides, carbonyls and RuO₄), all four methods put the way from the gaseous precursor to the film too far uphill, by a mean 1.6 to 1.9 eV a molecule (47% to 57% of the mean size). Their spread doesn't show this error, and how it's shared among the steps is unknown.", "A random 75 early fragments were searched again, about three times as hard and from another seed. In rev-vdW-DF2 that found a state over 0.1 eV lower (3% of a mean formation energy) in 6 of them, by at most 0.8 eV. The larger ones among them had had about 50 to 65 starts on PET-MAD, where later ones have 112."], "adsorption_energy_eV": {"reaction": "Co(acac)2(g) → Co(acac)2*", "unpaired_electrons_in_the_gas": 1, "rev-vdW-DF2": -3.08, "r²SCAN+rVV10": -3.24, "optB88-vdW": -3.13, "RPBE": -0.18, "range": "3.06 eV, 127% of their mean size (0.16 eV without RPBE)", "signs": "agree"}, "formation_energy_eV": {"reaction": "Co(solid) + 10 CH4(g) + 4 H2O(g) → Co(acac)2* + 17 H2(g)", "rev-vdW-DF2": 8.3, "r²SCAN+rVV10": 9.14, "optB88-vdW": 7.83, "RPBE": 12.87, "range": "5.04 eV, 53% of their mean size (1.31 eV without RPBE)", "signs": "agree"}, "desorption": {"about": "Whole, by detailed balance with an ideal gas, assuming that every collision sticks with no barrier, on 15 sites a nm². It may react sooner. The adsorbate's atoms vibrate harmonically on a rigid slab, with imaginary modes and those under 50 cm⁻¹ raised to that, which understates the entropy of what is loosely bound.", "°C": [200, 300, 400], "rev-vdW-DF2_zero_point_change_on_adsorbing_eV": -0.01, "free_energy_of_adsorption_at_10_Pa_eV": {"rev-vdW-DF2": [-1.44, -1.1, -0.76], "r²SCAN+rVV10": [-1.59, -1.25, -0.91], "optB88-vdW": [-1.48, -1.14, -0.8]}, "log10_rate_constant_per_s": {"rev-vdW-DF2": [-11.6, -6.0, -2.0], "r²SCAN+rVV10": [-13.3, -7.3, -3.2], "optB88-vdW": [-12.1, -6.3, -2.3], "range": [1.7, 1.3, 1.2]}, "unbound_at_this_structure_or_too_weakly_bound_for_a_rate_in": ["RPBE"]}, "in_rev-vdW-DF2": {"bonded": "Co to 1 Co and 1 Si; C to 1 Co (×2); O to 1 Si (×2); C to 1 Si", "bonds_to_the_slab_Å": {"Co1–Si(s)": [2.31], "Co1–Co(s)": [2.73], "C6–Co(s)": [2.15], "O7–Si(s)": [1.79], "C8–Co(s)": [2.18], "C10–Si(s)": [1.94], "O15–Si(s)": [1.8]}, "own_bonds_Å": {"C2–C6": 1.5, "Co1–O7": 1.94, "C6–O7": 1.43, "C6–C8": 1.4, "C8–C10": 1.5, "C10–C11": 1.52, "Co1–O15": 1.99, "C10–O15": 1.45, "C16–C20": 1.5, "Co1–O21": 1.85, "C20–O21": 1.31, "C20–C22": 1.39, "C22–C24": 1.41, "C24–C25": 1.5, "Co1–O29": 1.84, "C24–O29": 1.28}, "bader_charge_e": -1.95, "bader_charges_e": {"Co1": 0.84, "C2": 0.04, "C6": 0.32, "O7": -1.25, "C8": -0.12, "C10": -0.11, "C11": 0.03, "O15": -1.25, "C16": 0.01, "C20": 0.66, "O21": -1.09, "C22": -0.04, "C24": 0.73, "C25": 0.02, "O29": -1.07}, "work_function_eV": {"clean": 5.1, "with_it": 4.03}, "d_band_centre_of_the_bonded_atoms_when_clean_eV": -1.15, "largest_move_of_a_slab_atom_Å": 0.27, "wavenumbers_cm-1": "50 54 75 82 101 103 110 142 151 163 168 172 196 199 230 245 248 256 262 270 288 328 343 360 390 425 431 466 468 495 513 531 602 630 645 683 715 759 785 821 865 922 931 937 995 1002 1004 1009 1012 1013 1021 1061 1113 1156 1171 1263 1268 1342 1344 1349 1352 1355 1400 1409 1410 1417 1423 1427 1427 1428 1483 1488 1527 2913 2916 2921 2925 2981 2987 2992 3006 3007 3026 3047 3050 3051 3110", "poses_and_their_eV_above_it_on_the_structures_mesh": [["Co to 1 Co and 1 Si; C to 1 Co (×2); O to 1 Si (×2); C to 1 Si", 0.0], ["Co to 1 Co; C to 1 Si (×2); O to 1 Si (×2); C to 1 Co", 0.26], ["Co to 1 Co and 1 Si; C to 1 Si (×2); O to 1 Si (×2); C to 1 Co (×3); O to 1 Co", 0.37]], "structure_Å": "Co1 0.00 0.00 1.86; C2 2.70 -2.67 3.00; H3 2.14 -2.43 3.91; H4 3.77 -2.76 3.24; H5 2.34 -3.64 2.63; C6 2.47 -1.58 1.98; O7 1.12 -1.55 1.53; C8 3.23 -0.41 1.98; H9 4.15 -0.47 2.57; C10 2.88 1.00 1.62; C11 3.37 2.01 2.64; H12 3.19 3.03 2.28; H13 2.84 1.87 3.60; H14 4.45 1.89 2.81; O15 1.47 1.23 1.34; C16 -2.49 2.99 3.30; H17 -2.92 3.40 2.37; H18 -3.26 3.00 4.08; H19 -1.66 3.65 3.59; C20 -1.99 1.61 3.04; O21 -0.90 1.55 2.31; C22 -2.64 0.49 3.53; H23 -3.56 0.65 4.10; C24 -2.17 -0.83 3.40; C25 -2.96 -1.98 3.95; H26 -3.62 -1.67 4.77; H27 -3.58 -2.40 3.14; H28 -2.28 -2.78 4.29; O29 -1.08 -1.15 2.80; Co(s) -1.07 1.72 0.04; Si(s) -1.06 -0.59 -0.11; Co(s) 3.57 -1.53 0.14; Si(s) 1.34 -2.32 -0.07; Si(s) 3.71 0.88 -0.13; Si(s) 1.17 2.36 -0.02"}, "doubts": ["Some of these results are doubtful; see the notes after them."], "notes_on_the_results": {"doubts": ["Each method takes the free molecule at its own lowest spin, with 1 unpaired electron in rev-vdW-DF2, but 3 in r²SCAN+rVV10. On the surface they all began from rev-vdW-DF2's spin, so one that favours another may bind it too weakly, by up to several tenths of an eV."]}, "run_times": ["a search for a fragment's poses with the learned potential PET-MAD (149 atoms): 5,093 s on 16 vCPUs (Intel Xeon).", "relaxations with a learned potential, and not DFT (149 atoms): 54 s on one shared H100.", "rev-vdW-DF2 relaxation of a slab, 5 runs (120 to 149 atoms): 55 to 972 s each on 16 vCPUs (AMD EPYC, Intel Xeon).", "rev-vdW-DF2 single point on a slab, with a search for lower electronic states, 3 runs (120 to 149 atoms): 35 to 876 s each on 16 vCPUs (AMD EPYC, Intel Xeon).", "r²SCAN+rVV10 single point on a slab, with a search for lower electronic states, 2 runs (120 to 149 atoms): 237 to 339 s each on 16 vCPUs (Intel Xeon).", "optB88-vdW single point on a slab, with a search for lower electronic states, 2 runs (120 to 149 atoms): 44 to 94 s each on 16 vCPUs (AMD EPYC, Intel Xeon).", "RPBE single point on a slab, with a search for lower electronic states, 2 runs (120 to 149 atoms): 45 to 92 s each on 16 vCPUs (AMD EPYC, Intel Xeon).", "rev-vdW-DF2 force constants of an adsorbate by finite differences in the DFT code, 5 runs (149 atoms): 1,015 to 2,740 s each on 16 vCPUs (AMD EPYC, Intel Xeon)."]}